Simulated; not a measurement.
{"formula": "Co2NiIrGa4", "space_group": "R-3m", "property": "relaxed structure and formation energy", "method": {"name": "r²SCAN", "program": "dft", "known_error": "On magnetic metals in our tests, it missed measured formation enthalpies by 0.08 eV per atom and volumes by 2% on average. Its competing phases and elements may have used any of our builds. Put on one zero, their energies agreed within 0.13 meV per atom in nine of ten, but about one magnetic run in fifty ended in another state."}, "notes": ["A learned potential took the relaxation's first steps, and DFT finished it. No distortion of lower symmetry was looked for, except any that an order of spins or orbitals brings, so the crystal may be unstable against one.", "The values with spin–orbit coupling rest on a further run, with no atom moved and the spins started along c. All the others leave it out.", "The hull is built from a list of measured and predicted phases of these elements, in the same method. Most of those were relaxed by a learned potential and then loosely by DFT, which in a few left the potential's cell as it was.", "In our tests the cohesive energies of 22 transition metals missed by 0.4 eV per atom on average, and a compound carries its elements' errors in proportion.", "The states at the Fermi level are averaged over about 0.1 eV.", "A label such as Ga1 counts that element's sites, in the structure's order.", "Our list of phases has no other structure of this formula, so none was compared.", "r²SCAN puts the magnetic metals Cr, Fe and Co too low in energy beside many of their compounds, so one that has been made can seem unstable, most of all where that element is among its competing phases. In our tests, the formation energies of CoSb, Co₂P, Zr₂Co, HfCo₂, FeGe, FeSi and Cr₃Si lay about 0.1 to 0.2 eV per atom above measured ones, but those of Pt's alloys with Cr or Fe (CrPt₃, FePt, FePt₃ and Fe₃Pt) lay about as far below.", "r²SCAN can give a metal moments that are too large, or that the real one lacks, and can choose the wrong order."], "caution": "Some of these results are doubtful; see the notes after them.", "structure": {"cell": {"a": 4.141, "c": 20.294}, "sites": [["Co", "6c", 0, 0, 0.2517], ["Ni", "3a", 0, 0, 0], ["Ir", "3b", 0, 0, 0.5], ["Ga", "6c", 0, 0, 0.1224], ["Ga", "6c", 0, 0, 0.3728]], "relaxed_in": "r²SCAN", "before_relaxation": {"source": "a calculated one from the Alexandria database", "space_group": "R-3m", "cell": {"a": 4.171, "c": 20.412}, "sites": [["Co", "6c", 0, 0, 0.2503], ["Ni", "3a", 0, 0, 0], ["Ir", "3b", 0, 0, 0.5], ["Ga", "6c", 0, 0, 0.1219], ["Ga", "6c", 0, 0, 0.3723]]}}, "values": {"formation_energy_eV_per_atom": -0.308, "energy_above_hull_meV_per_atom": 37, "cohesive_energy_eV_per_atom": 4.38, "band_gap_eV": 0.0, "states_at_fermi_level_per_eV_per_atom": 0.23, "unenhanced_sommerfeld_coefficient_mJ_per_K2_per_mol_of_atoms": 0.55, "density_g_per_cm3": 10.71, "volume_Å3_per_atom": 12.56, "magnetic_order": "antiferromagnetic", "kind_of_order_is_decided_in_this_method": true, "net_moment_μB_per_formula_unit": 0.0, "formation_energy_with_spin_orbit_eV_per_atom": -0.301, "band_gap_with_spin_orbit_eV": 0.0, "states_at_fermi_level_with_spin_orbit_per_eV_per_atom": 0.24, "dimensions_of_bonding": 3, "is_polar": false, "nearest_neighbours_Å": {"Co–Ga": 2.46, "Ni–Ga": 2.48, "Ir–Ga": 2.55}, "neighbours": {"Co": "8 Ga at 2.46 to 2.62 Å, 3 Ni at 2.91 Å and 3 Ir at 2.95 Å", "Ni": "8 Ga (2 at 2.48 and 6 at 2.52 Å) and 6 Co at 2.91 Å", "Ir": "8 Ga (6 at 2.55 and 2 at 2.58 Å) and 6 Co at 2.95 Å", "Ga1": "1 Ni at 2.48 Å, 4 Co (3 at 2.53 and 1 at 2.62 Å), 3 Ir at 2.55 Å and 6 Ga (3 at 2.92 and 3 at 2.99 Å)", "Ga2": "4 Co (1 at 2.46 and 3 at 2.54 Å), 3 Ni at 2.52 Å, 1 Ir at 2.58 Å and 6 Ga (3 at 2.88 and 3 at 2.92 Å)"}, "lowest_mixture_of_other_formulas": [{"formula": "Ir3Ga5", "space_group": "P-4n2", "share_of_atoms": 0.333, "formation_energy_eV_per_atom": -0.517, "structure_is_from": "the Materials Project"}, {"formula": "Ni2Ga3", "space_group": "P-3m1", "share_of_atoms": 0.312, "formation_energy_eV_per_atom": -0.426, "structure_is_from": "the Materials Project"}, {"formula": "CoGa", "space_group": "Pm-3m", "share_of_atoms": 0.208, "formation_energy_eV_per_atom": -0.189, "structure_is_from": "the Materials Project"}, {"formula": "Co", "share_of_atoms": 0.146}], "energy_above_that_mixture_meV_per_atom": 37}, "notes_on_the_results": {"notes": ["The formation energy is relative to ferromagnetic fcc Co (lower in r²SCAN than its usual form), ferromagnetic fcc Ni, fcc Ir and α-Ga.", "In its magnetic order, a distortion strains the crystal by up to 0.5% and shifts atoms by up to 0.02 Å, which is averaged out in the structure that is given.", "Its electrons could fill whole bands, but these overlap the next by at least 1.61 eV."]}, "run_times": {"relaxation_and_ground_state": ["The learned potential PET-OMat, first guess at the structure, which DFT may not use (8 atoms): 6 s on 4 vCPUs (Intel Xeon).", "r²SCAN single point, 8 runs: from 7 s (8 atoms, 392 k-points, light settings) to 34 s (8 atoms, 864 k-points, spin-polarised) on 4 vCPUs (Intel Xeon), summing to 2.2 min.", "r²SCAN single point, 6 runs (16 atoms, spin-polarised): from 16 s (196 k-points, light settings) to 28 s (420 k-points) on 16 vCPUs (Intel Xeon), summing to 1.9 min.", "r²SCAN relaxation, 2 runs (spin-polarised): 18 s (8 atoms, 392 k-points, 6 steps) and 29 s (16 atoms, 210 k-points, 5 steps) on 16 vCPUs (Intel Xeon).", "r²SCAN single point with band energies (16 atoms, 420 k-points, bands at 324 k-points, spin-polarised): 65 s on 16 vCPUs (Intel Xeon).", "r²SCAN single point with density of states (16 atoms, 96 k-points, 768-point k-mesh for the density of states, spin-polarised): 43 s on 16 vCPUs (Intel Xeon).", "r²SCAN+SOC single point with density of states (16 atoms, 96 k-points, 768-point k-mesh for the density of states): 2.0 min on 16 vCPUs (Intel Xeon).", "Together these used 1.9 vCPU-hours."]}}